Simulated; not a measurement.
{"formula": "V3GaN", "space_group": "Pm-3m", "property": "plasma frequency and Fermi velocity", "method": {"name": "r²SCAN", "program": "The DFT code and BoltzTraP2 26.3.1", "known_error": "In our tests on 28 metals, its plasma frequencies missed the measured ones by 13% in the median and were mostly too high, most of all in the magnets Fe and FeSn, at 1.7 and 2.6 times the measured."}, "notes": ["BoltzTraP2 interpolated the bands from 489 irreducible k-points. The sums over the Fermi surface are at 300 K, without spin–orbit coupling, averaged over magnetic domains. The plasma frequency is Drude's, unscreened. All electrons are taken to have one mean free path λ, which isn't calculated. Correlations that make electrons heavier are left out.", "These are the figures of the magnetic order that is given, and can change much with that order.", "The remaining notes are on the crystal's structure and ground state.", "r²SCAN can give a metal moments that are too large, or that the real one lacks, and can choose the wrong order."], "caution": "The crystal's structure or ground state is in some doubt; see the notes after the results.", "structure": {"cell": {"a": 3.955}, "sites": [["V", "3c", 0, 0.5, 0.5], ["Ga", "1a", 0, 0, 0], ["N", "1b", 0.5, 0.5, 0.5]], "relaxed_in": "r²SCAN", "starting_structure": "a calculated one from the Alexandria database"}, "values": {"plasma_frequency_eV": 2.3, "rms_fermi_velocity_1e5_m_per_s": 1.84, "resistivity_times_mean_free_path_1e-16_ohm_m2": 18.8}, "ground_state": {"method": "r²SCAN", "program": "dft", "energy_above_hull_meV_per_atom": 72, "magnetic_order": "antiferromagnetic"}, "notes_on_the_results": {"notes": ["On their own k-mesh, these sums have 0.74 states per eV and atom at the Fermi level.", "The remaining notes are on the crystal's structure and ground state.", "Another structure of this formula, one from the Materials Project in space group Cmcm, lies 67 meV per atom below the crystal.", "In its magnetic order, a distortion strains the crystal by up to 2.7%, which is averaged out in the structure that is given."]}, "run_times": {"this_property": ["r²SCAN single point with band energies, 5 runs (10 atoms, 9×9×9 k-mesh, spin-polarised): from 16 s (bands at 77 k-points) to 34 s (bands at 489 k-points) on 16 vCPUs (Intel Xeon), summing to 1.9 min.", "BoltzTraP2, band interpolation and Boltzmann transport, 3 runs (10 atoms, 12 bands): from 6 s (77 irreducible k-points) to 6 s (489 irreducible k-points) on 4 vCPUs (AMD EPYC), summing to 18 s.", "Together these used 32 vCPU-minutes."]}}